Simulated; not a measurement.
{"formula": "Rb2NiIO6", "space_group": "C2/m", "property": "refractive index and optical absorption", "method": {"name": "r²SCAN by independent particles, moved to HSE06's gap, without excitons, local fields, phonons or spin–orbit coupling", "program": "dft", "known_error": "We have no test on magnets, and in our tests on 54 other crystals with direct gaps over 1.2 eV, it missed the refractive index measured below the gap by 3% on average."}, "notes": ["The onsets share the error of HSE06's gap. In our tests on 44 magnetic insulators of 3d metals, HSE06 missed the measured gap, mostly an edge of absorption, by 0.7 eV on average, and was usually too wide.", "The remaining notes are on the crystal's structure and ground state.", "r²SCAN can choose the wrong magnetic order, or give one to a crystal that really has none."], "caution": "Some of these results are doubtful; see the notes after them.", "structure": {"cell": {"a": 10.738, "b": 6.043, "c": 5.151, "beta": 94.1}, "sites": [["Rb", "4i", 0.3299, 0, 0.7939], ["Ni", "2a", 0, 0, 0], ["I", "2c", 0, 0, 0.5], ["O", "4i", 0.1446, 0, 0.3202], ["O", "8j", 0.0611, 0.2062, 0.7606]], "relaxed_in": "r²SCAN", "starting_structure": "a calculated one from the Alexandria database"}, "values": {"refractive_index_at_long_wavelengths": 1.83, "electronic_permittivity": 3.34, "refractive_index_at_589_nm": 1.89, "refractive_index_at_589_nm_by_polarisation": {"nearly perpendicular to the bc plane": 1.75, "along b": 1.77, "at 8° from c": 2.11}, "birefringence_at_long_wavelengths": 0.304, "birefringence_at_589_nm": 0.365, "abbe_number": 17, "onset_of_direct_absorption_at_1_per_μm_eV": 3.43, "onset_above_band_gap_eV": 0.71, "onset_of_direct_absorption_at_10_per_μm_eV": 3.71, "direct_absorption_at_589_nm_per_μm": 0, "efficiency_of_an_ideal_solar_cell_0.5_μm_thick_by_direct_absorption_percent": 2.2}, "ground_state": {"method": "r²SCAN", "program": "dft", "energy_above_hull_meV_per_atom": 69, "magnetic_order": "antiferromagnetic"}, "notes_on_the_results": {"notes": ["Every transition is moved up by 1.59 eV, which makes the least direct gap 2.78 eV, as in HSE06. The band gap in HSE06 is 2.72 eV, and without phonons nothing is absorbed between the two.", "The transition across r²SCAN's least direct gap is forbidden or nearly so: its Kane energy 2|p|²/m is under 0.01 eV. No transition at that point up to 3.0 eV higher has a mean Kane energy of 1 eV.", "Direct absorption that is under 1 per μm, but can still matter in a thick piece, begins at the least direct gap of 2.78 eV.", "Some polarisation reaches 1 per μm at 2.79 eV, and each has done so by 3.44 eV. But they don't all reach it at once until 3.66 eV.", "Up to 10 eV, the mean ε₂, smoothed by 0.1 eV, has 5 peaks, of which the lowest in energy and the most prominent are 1.3 at 3.8 eV, 2.7 at 4.2 eV, 1.8 at 5.2 eV and 3.4 at 6.7 eV.", "Sunlight (AM1.5G) offers 3.8 mA/cm² above the band gap of 2.72 eV, of which a film 500 nm thick on a mirror, with no reflection at its front, absorbs 1.0 by direct transitions. With only the radiative loss of a perfect absorber with that gap, a film's efficiency would be 2.2%. That is as uncertain as the absorption near the edge.", "The shift exceeds the gap that it corrects, so the strength of the absorption near the edge is uncertain. Where that absorption is strong, the index is uncertain too, even at long wavelengths. In a magnet one shift for all transitions is crude, and those within an ion's own shell, which colour many such crystals, are missing. If p, d or f levels of I form a band edge, spin–orbit coupling mixes them, which can brighten a weak or forbidden transition, though not one that parity forbids, and can shrink the spread between polarisations.", "The remaining notes are on the crystal's structure and ground state.", "The crystal's relaxation began in space group P-3m1 with 10 atoms in the primitive cell, and didn't keep that symmetry.", "Without a U, the gap in r²SCAN of a compound with moments on an open d shell can be several times too narrow."]}, "run_times": {"this_property": ["HSE06 single point with band energies (20 atoms, 24 k-points, bands at 4 k-points, spin-polarised): 66 s on 16 vCPUs (Intel Xeon).", "r²SCAN single point with independent-particle optics (20 atoms, 120 k-points, 60-point k-mesh for the optics, 167 bands, k·p interpolation between the k-points, spin-polarised): 66 s on 16 vCPUs (Intel Xeon).", "r²SCAN single point with independent-particle optics (20 atoms, 120 k-points, 1 k-point for the optics, 37 empty bands, spin-polarised): 20 s on 16 vCPUs (Intel Xeon).", "Together these used 41 vCPU-minutes."]}}